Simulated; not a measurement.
{"formula": "Cd4ZnTe5", "space_group": "R3m", "property": "point defect", "of": {"defect": "Te on Zn's site"}, "method": {"name": "DD-RSH-CAM supercell at one k-point, with the atoms held where r²SCAN+rVV10 left them after a search in PBEsol, and corrected for its size", "program": "VASP 6.6.1, with our DFT code for the band gap and the permittivities, and pydefect 0.10.1 for the correction", "known_error": "This sort of defect wasn't checked systematically, but donors' levels deeper than 0.1 eV were 0.4 eV from measured ones on average, and anion vacancies' 0.2 eV."}, "notes": ["Charges from +4 to −2 were calculated, in a supercell of 70 atoms whose images lie 12.0 Å apart. There, at one mean-value k-point, away from Γ, VASP relaxed 29 defect structures with PBEsol, and then, with r²SCAN+rVV10, the best at each charge that the defect held. A relaxation stops, often at its first step in the second functional, once it is predicted to gain under 4 meV more in the first or 8 meV in the second, and that gain is counted. One that runs out of steps may have up to 50 meV left. The size correction (after Kumagai and Oba) uses a static permittivity of 10.5 to 10.7 by axis.", "Only the nearest neighbours are listed, so longer bonds may be left out.", "The remaining notes are on the crystal's structure and ground state.", "Without spin–orbit coupling, a narrow gap in r²SCAN+rVV10 of a compound of Sb, Te, Hg or Tl can be too wide as well as too narrow.", "With spin–orbit coupling a gap in r²SCAN+rVV10 is usually too narrow, so it needn't be nearer the real one than the gap without."], "caution": "Some of these results are doubtful; see the notes after them.", "values": {"host_band_gap_eV": 1.98, "stable_charges": [2, 1, 0, -1, -2], "transition_levels": [{"charges": "+2/+1", "above_valence_band_eV": 0.24, "below_conduction_band_eV": 1.74}, {"charges": "+1/0", "above_valence_band_eV": 0.52, "below_conduction_band_eV": 1.47}, {"charges": "0/-1", "above_valence_band_eV": 1.59, "below_conduction_band_eV": 0.4}, {"charges": "-1/-2", "above_valence_band_eV": 1.69, "below_conduction_band_eV": 0.29}]}, "structure": {"cell": {"a": 4.543, "c": 55.94}, "sites": [["Cd", "3a", 0, 0, 0], ["Cd", "3a", 0, 0, 0.1969], ["Cd", "3a", 0, 0, 0.4015], ["Cd", "3a", 0, 0, 0.5985], ["Zn", "3a", 0, 0, 0.7997], ["Te", "3a", 0, 0, 0.1465], ["Te", "3a", 0, 0, 0.3512], ["Te", "3a", 0, 0, 0.5482], ["Te", "3a", 0, 0, 0.7526], ["Te", "3a", 0, 0, 0.9497]], "relaxed_in": "r²SCAN+rVV10", "starting_structure": "a calculated one from the Alexandria database"}, "ground_state": {"method": "r²SCAN+rVV10", "program": "our DFT code", "energy_above_hull_meV_per_atom": 14, "magnetic_order": "none"}, "notes_on_the_results": {"notes": ["VASP then ran DD-RSH-CAM on five of the defect's structures and on the perfect cell, with the atoms held. Those are the states that were stable in r²SCAN or might become so, and the hybrid hasn't tested any other charge. The valence-band top is the perfect cell's highest level, moved by r²SCAN's step from its k-point to the true top, and the gap of 2.0 eV is DD-RSH-CAM's by our DFT code. These values leave out spin–orbit coupling, which narrows the ground state's gap by 0.26 eV. DD-RSH-CAM's share of exact exchange falls from 100% at short range to 13% at long range, which is the inverse of the crystal's electronic permittivity, and is half way between at 0.4 Å.", "As the Fermi level rises through the gap, the defect's charge goes from +2 to +1, then 0, then −1, then −2. (+2/+1) lies 0.24 eV above the valence-band top and 1.74 eV below the conduction-band bottom. (+1/0) lies 0.52 eV above the valence-band top and 1.47 eV below the conduction-band bottom. (0/−1) lies 1.59 eV above the valence-band top and 0.40 eV below the conduction-band bottom. (−1/−2) lies 1.69 eV above the valence-band top and 0.29 eV below the conduction-band bottom.", "Counting from the valence-band top, the study from r²SCAN+rVV10's energies, in HSE06's gap of 1.6 eV, has (+2/+1) at 0.03 eV; (+1/0) at 0.29 eV; (0/−1) at 1.25 eV; (−1/−2) at 1.36 eV. That puts (+2/+1) 1.54 eV, (+1/0) 1.28 eV, (0/−1) 0.32 eV and (−1/−2) 0.21 eV below HSE06's conduction-band bottom.", "At a charge of +2, it has 4 Te at 2.85 to 3.05 Å, where Zn had 4 Te at 2.64 to 2.73 Å. At a charge of +1, with one unpaired electron and 77% of the atoms' spin on two Te, it has 3 Te at 2.84 to 3.00 Å, where Zn had 4 Te at 2.64 to 2.73 Å (of which 1 Te is now 3.49 Å away), and lies 0.6 Å off the site. At a charge of 0, it has 3 Te at 2.86 to 2.97 Å, where Zn had 4 Te at 2.64 to 2.73 Å (of which 1 Te is now 3.82 Å away), and lies 1.0 Å off the site. At a charge of −1, with one unpaired electron and 63% of the atoms' spin on one Te, it has 3 Te at 2.90 to 3.24 Å, where Zn had 4 Te at 2.64 to 2.73 Å (of which 1 Te is now 3.84 Å away), and lies 1.3 Å off the site, and 2 Te atoms have moved 0.6 to 0.7 Å away from the defect's site. At a charge of −2, it has 1 Cd at 2.83 Å and 2 Te at 2.85 to 3.08 Å, where Zn had 4 Te at 2.64 to 2.73 Å (of which 2 Te are now 3.64 to 3.92 Å away), and lies 1.6 Å off the site, and one Te atom has moved 1.2 Å away from the defect's site.", "That near the valence-band top, and at so high a charge, (+2/+1) may not lie in the gap at all, given the error of the correction for the cell's size. That near the conduction-band bottom, and at so high a charge, (−1/−2) may not lie in the gap at all, given the error of the correction for the cell's size.", "The charge −1 is stable by only 0.05 eV, which is within this method's error, so it may not be stable at all."]}, "run_times": {"this_property": ["Our DFT code, r²SCAN DFPT permittivity and Born charges with their ground state (10 atoms, 100 k-points, 200-point k-mesh for the density and further k-points of its own for the field's response): 7.3 min on 4 vCPUs (Intel Xeon 6975P-C).", "Our DFT code, RPA@r²SCAN dielectric matrix at one q-point with its ground state (10 atoms, 4 k-points, 1,390 empty bands, 150 eV screening cutoff): 40 s on 16 vCPUs (AMD EPYC).", "Our DFT code, DD-RSH-CAM single point (10 atoms, 49 k-points): 84 s on 16 vCPUs (AMD EPYC).", "Our DFT code, r²SCAN single point, 2 runs (10 atoms): 5 s (25 k-points) and 25 s (128 k-points) on 4 vCPUs.", "Our DFT code, r²SCAN single point with band energies (10 atoms, 25 k-points, bands at 35 k-points): 5 s on 16 vCPUs (AMD EPYC).", "Our DFT code, r²SCAN single point with band energies, 2 runs (10 atoms): 9 s (64 k-points, bands at 4 k-points) and 12 s (25 k-points, bands at 7 k-points) on 4 vCPUs (Intel Xeon 6975P-C).", "Our DFT code, HSE06 single point with band energies (10 atoms, 49 k-points, bands at 1 k-point): 85 s on 16 vCPUs (AMD EPYC).", "Our DFT code, r²SCAN DFPT Γ-point phonons, permittivity and Born charges with their ground state (10 atoms, 100 k-points, 200-point k-mesh for the density and further k-points of its own for the field's response): 9 s on one H100 GPU.", "pydefect, finite-size charge corrections, 31 runs: 2 to 3 s each on 4 vCPUs, summing to 73 s.", "Its runs, timed or not, include those on the perfect crystal, and the semilocal search for the defect's structures."]}}